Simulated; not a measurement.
{"formula": "ZnMn2O4", "space_group": "I4_1/amd", "property": "relaxed structure and ground state", "method": {"name": "BEEF-vdW", "program": "VASP 6.6.1", "in_general": "The crystal is relaxed with density functional theory in VASP, a plane-wave PAW code, using BEEF-vdW, a nonlocal van der Waals functional that was trained on molecules, solids and surfaces, with spin. DFT starts from a learned potential's guess (PET-MAD or PET-OMat) where that lies near the starting structure, and from the starting structure too where the guess goes far. A few collinear magnetic orders are tried wherever a moment survives, and the relaxation keeps the starting symmetry unless such an order lowers it. All this is at 0 K, for perfectly ordered crystals, without zero-point energy, spin–orbit coupling or a Hubbard U. VASP gives the energies, forces and stresses, and our own optimiser moves the atoms and the cell, with the stress corrected for the finite cutoff."}, "structure": {"origin_choice": 2, "cell": {"a": 5.76, "c": 9.566}, "sites": [["Zn", "4a", 0, 0.75, 0.125], ["Mn", "8d", 0, 0, 0.5], ["O", "16h", 0, 0.0253, 0.2536]], "relaxed_in": "BEEF-vdW", "starting_structure": "a measured one from the Crystallography Open Database", "before_relaxation": {"space_group": "I4_1/amd", "origin_choice": 2, "cell": {"a": 5.722, "c": 9.236}, "sites": [["Zn", "4a", 0, 0.75, 0.125], ["Mn", "8d", 0, 0, 0.5], ["O", "16h", 0, 0.023, 0.261]]}}, "values": {"volume_Å3_per_atom": 11.34, "density_g_per_cm3": 5.01, "formation_energy_eV_per_atom": -1.697, "band_gap_eV": 1.04, "least_direct_gap_eV": 1.14, "magnetic_order": "antiferromagnetic", "net_spin_moment_μB_per_formula_unit": 0.0, "largest_atomic_spin_moment_μB": 3.19}, "measured": ["Measured at an unlisted temperature: a = 5.722 Å and c = 9.236 Å (Annales de Chimie, page 301, 1972; COD 9012842). The relaxed volume is 5.0% larger. In the measured cell, the relaxed fractional coordinates put every atom within 0.07 Å of its measured place."], "notes_on_the_results": {"notes": ["Relaxed ZnMn₂O₄: space group I4_1/amd, 14 atoms in the primitive cell, 11.34 Å³ per atom, 5.01 g/cm³", "Neighbours: Zn has 4 O at 2.01 Å [ZnO₄ tetrahedron, angles 104 to 112°]. Mn has 6 O (4 at 1.94 and 2 at 2.36 Å) [MnO₆ octahedron, uneven bonds, angles 84 to 96°]. O has 3 Mn (2 at 1.94 and 1 at 2.36 Å) and 1 Zn at 2.01 Å. The shortest Mn–Mn distance is 2.88 Å, Zn–Mn 3.43 Å and Zn–Zn 3.74 Å.", "Formation energy: −1.697 eV per atom, from hcp Zn (space group P6_3/mmc), α-Mn (space group I-43m, taken as ferrimagnetic, unlike the real metal) and O₂ molecules.", "Magnetism: antiferromagnetic, with no net moment. Spins are opposed in all of the Mn–Mn pairs at 2.88 Å and in half at 3.14 Å. The spins form alternating (110) layers, 2.0 Å apart. The moments within atomic spheres, whose radii are about 0.4 of each atom's shortest bond and so grow with it, are Mn ±3.19, O ±0.04 μB.", "This is the lowest state found from eight collinear starts. On the structure relaxed from parallel spins, rougher runs with fewer k-points give the states these energies in meV per Mn, by the share of Mn–Mn pairs that are opposed: this order (all at 2.89 Å, half at 3.15 Å and all at 5.60 Å), −84; all at 2.89 Å, half at 3.15 Å and none at 5.60 Å, −82; half at 2.89 Å, 3/4 at 3.15 Å and half at 5.60 Å, −60; half at 2.89 Å, half at 3.15 Å and half at 5.60 Å, −51; parallel, 0. With each relaxed and with the full k-points, this state lies 86 meV per Mn below parallel spins. The list leaves out further states, from −44 up.", "This order strains the crystal by up to 0.5%, which is averaged out in the structure above.", "Band gap (BEEF-vdW): 1.04 eV, indirect, from the zone-boundary point k = (0.5, 0.5, 0) to a point near k = (0.49, 0.49, 0.51). The least direct gap is 1.14 eV, at a point near k = (0.5, 0.5, 0.29). Here k is in the reciprocal axes of the conventional cell."]}, "run_times": {"this_calculation": ["VASP, BEEF-vdW single point, 9 runs (14 atoms, spin-polarised): from 75 s (4×4×4 k-mesh, light settings) to 4.0 min (5×5×5 k-mesh) on 16 vCPUs (AMD EPYC), summing to 23 min.", "VASP, BEEF-vdW single point, 4 runs (28 atoms, 32 k-points, spin-polarised, light settings): 2.2 to 5.7 min each on 32 vCPUs, summing to 15 min.", "The learned potential PET-OMat, finite-difference Hessian to precondition DFT's relaxation, 2 runs (14 atoms): 12 to 13 s each on 4 vCPUs (AMD EPYC).", "VASP, BEEF-vdW relaxation, 2 runs (14 atoms, spin-polarised): 4.8 min (32 k-points, 3 steps) and 7.8 min (75 k-points, 4 steps) on 16 vCPUs (AMD EPYC).", "VASP, BEEF-vdW single point with band energies (14 atoms, 5×5×5 k-mesh, bands at 226 k-points, spin-polarised): 24 min on 16 vCPUs (AMD EPYC).", "Together these used 24 vCPU-hours."]}}